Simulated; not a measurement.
{"property": "how strain changes a hop's barrier", "host": "wurtzite GaN", "formula": "GaN", "defect": "Mg on a site of Ga paired with a vacancy of Ga", "symbol": "Mg_Ga–v_Ga", "method": "Plane-wave PAW DFT, in a supercell of 156 sites with one k-point away from Γ, Gaussian smearing of 0.01 eV and no symmetry, at 0 K and without vibrations, dispersion or spin–orbit coupling. The starts are the lowest form and the highest saddle of the lowest path for long-range travel that a search with elastic bands had found in r²SCAN, without strain and with an older build. That path keeps the vacancy within 4.5 Å of the guest. r²SCAN relaxed the atoms to 0.005 eV/Å without strain, and to 0.01 at each strain of the series. The saddle, to twice those forces, came from a minimum-mode search that tested its curvature and order once but not its ends, and was mostly followed by relaxations across that mode and our own Newton steps along it. HSE06 and PBEsol each moved the atoms again, without strain. Each method has its own lattice and elastic constants, and its cutoff's middle is 570 eV in r²SCAN, 510 eV in HSE06 and 510 eV in PBEsol. Each relaxed cell was searched for lower electronic states. A strained one starts from the unstrained structure and magnetic order, so another form may come lower under strain. Dipoles come from the stress less the perfect supercell's, averaged over the defect's own symmetry. Charged formation energies have Kumagai and Oba's correction, with r²SCAN's static permittivity and its slope in the strain. Their dipoles take the band edge's own slope, in place of the program's estimated offset. A barrier is a plain difference of energies.", "known_error": "This kind missed its check against measurements. The main methods missed five measured migration volumes, all small, by 93% of their mean size on average. Only one was in a host with a gap, germanium, where r²SCAN has the right sign but over twice the size. No saddle's anisotropy was checked. A migration volume can depend on the supercell's size, mostly in oxides and Ge. In r²SCAN a larger supercell changed 13 of 77 migration volumes by over 10% and 0.5 Å³, with a median of 19% among those. Ten of them were among the 32 in oxides, and two among the five in Ge.", "definitions": "Strain and stress are positive in tension. The conventional cell's a lies along x and its b in the plane of x and y, and tensors are listed as xx, yy, zz, yz, xz and xy. The elastic dipole is minus the formation energy's slope in the strain, with the atoms' chemical potentials fixed. The relaxation volume is that energy's slope in the pressure, where 1 Å³ is 6.24 meV/GPa. It's the crystal's change of volume at a fixed number of sites. An atom's listed neighbours are only its nearest, and may leave out bonds that are over about a tenth longer. So these volumes and the series leave out the new site that a vacancy's atom may take elsewhere, which its formation volume and enthalpy would include. A charged defect's values depend on where its electrons go, and have the Fermi level tied to the valence band's top unless they name the conduction band. Where a strain splits either edge, dipoles and slopes take its mean. The barrier is the saddle's energy over the lowest form's, which needn't lie beside it, and leaves out the defect's formation. The migration dipole is the saddle's less the mean over the lowest form's orientations, and a positive migration volume means that pressure raises the barrier. Under biaxial strain the crystal is a film on the named plane with a free face, and under uniaxial stress a bar along the named direction with free sides, both by linear elasticity. Slopes are for the printed orientation under each equivalent plane or direction. The series takes at each sign the one that lowers the energy most, as if the defect could turn, and does so for the form and the saddle separately, so it gives the easiest copy of this hop, which needn't be enough for long-range travel. The barrier's slopes hold only while a strain splits the lowest form's orientations by less than kT.", "notes": ["The guest and the vacancy have formal charges of one sign, so the pair may not stay together.", "Another saddle on the path lay within 0.15 eV of this one, and could become the highest under strain.", "Another form lay within 0.15 eV of the lowest, and could fall below it under strain.", "At the charge -4: In the search this pair lay above its separated parts at every Fermi level, so it isn't bound, and would last only while they can't move.", "This charge needn't be the stable one at a given Fermi level.", "Without strain, one such path runs only within one plane, or any equivalent one, and the search found none as low that spreads further.", "In r²SCAN the correction for the charge's images gives +4 Å³ of the relaxation volume of the lowest form, which is less sure for that.", "In r²SCAN the correction for the charge's images gives +4 Å³ of the relaxation volume of the saddle, which is less sure for that."], "host_crystal": {"space_group": "P6_3mc", "a_b_c_Å": {"r²SCAN": [3.184, 3.184, 5.184], "HSE06": [3.185, 3.185, 5.178], "PBEsol": [3.183, 3.183, 5.185]}, "volume_per_atom_Å3": {"r²SCAN": 11.38, "HSE06": 11.37, "PBEsol": 11.37}, "bulk_modulus_GPa": {"r²SCAN": 196, "HSE06": 199, "PBEsol": 189}, "elastic_constants_in_r²SCAN_GPa": {"C11": 362, "C12": 133, "C13": 94, "C33": 400, "C44": 98, "C66": 115}, "band_gap_eV": {"r²SCAN": 2.37, "HSE06": 3.22, "PBEsol": 1.89}, "gap_under_pressure_meV_per_GPa": {"r²SCAN": 35.7, "HSE06": 38.6, "PBEsol": 34.9}}, "lowest_form": {"charge": -4, "net_spin_μB": 0, "structure_in_r²SCAN": {"point_group_within_0.1_Å": "m", "in_words": "One Mg has 4 N at 2.02 to 2.06 Å, and lies on a site of Ga, which in the perfect crystal has 4 neighbours at a mean 1.95 Å. A site of Ga, which in the perfect crystal has 4 neighbours at a mean 1.95 Å, is empty, with 4 N at 2.13 to 2.18 Å from its middle.", "nearest_atoms_Å": ["Mg 1.59 -0.92 1.29", "N 1.61 1.00 0.65", "N -0.07 -1.89 0.65", "N 3.27 -1.89 0.64", "N 1.58 -0.93 3.34", "N -3.34 1.93 -1.98", "N -1.59 -1.11 -2.00", "N 0.17 1.93 -1.99", "N -1.59 0.92 0.89"]}, "Bader_charges_and_volumes_in_r²SCAN": "Mg +1.69 e and 5.0 Å³; the perfect host's Ga +1.67 e and 9.2 Å³; the perfect host's N -1.67 e and 13.6 Å³", "elastic_dipole_eV": {"r²SCAN": [7.6, 7.8, 16.2, 0.0, 0.0, 0.2], "HSE06": [9.9, 10.1, 17.3, 0.0, 0.0, 0.2], "PBEsol": [7.0, 7.1, 15.7, 0.0, 0.0, 0.1]}, "relaxation_volume_Å3": {"r²SCAN": 8.6, "HSE06": 10.0, "PBEsol": 8.4}, "relaxation_volume_with_the_Fermi_level_at_the_conduction_band_Å3": {"r²SCAN": -14.3, "HSE06": -14.7, "PBEsol": -14.0}}, "saddle": {"charge": -4, "net_spin_μB": 0, "structure_in_r²SCAN": {"point_group_within_0.1_Å": "1", "in_words": "One Mg has 4 N at 2.00 to 2.07 Å, and lies on a site of Ga, which in the perfect crystal has 4 neighbours at a mean 1.95 Å. One Ga lies between the sites, with 1 N at 1.80 Å and 1 N at 2.13 Å. A site of Ga, which in the perfect crystal has 4 neighbours at a mean 1.95 Å, is empty, with 4 N at 1.94 to 2.14 Å from its middle. A site of Ga, which in the perfect crystal has 4 neighbours at a mean 1.95 Å, is empty, with 4 N at 1.95 to 2.12 Å from its middle.", "nearest_atoms_Å": ["Mg -1.74 -0.40 1.83", "Ga 0.44 0.32 -0.39", "N 1.63 -0.48 -1.49", "N -0.02 -1.21 1.21", "N -0.23 2.22 -1.32", "N 1.34 1.32 1.26", "N -1.78 -0.28 -1.33", "N -3.41 -1.38 1.21", "N -1.80 1.54 1.21", "N -1.75 -0.41 3.91", "N 3.18 2.42 -1.41", "N -0.14 -3.37 -1.42"]}, "Bader_charges_and_volumes_in_r²SCAN": "Mg +1.69 e and 5.0 Å³; Ga +1.65 e and 9.7 Å³", "elastic_dipole_eV": {"r²SCAN": [9.7, -1.0, 13.8, 2.2, -1.7, -6.0], "HSE06": [11.8, 0.7, 14.8, 2.3, -1.7, -6.1], "PBEsol": [8.8, -1.3, 13.5, 2.1, -1.6, -5.7]}, "relaxation_volume_Å3": {"r²SCAN": 6.1, "HSE06": 7.4, "PBEsol": 5.9}, "relaxation_volume_with_the_Fermi_level_at_the_conduction_band_Å3": {"r²SCAN": -16.7, "HSE06": -17.4, "PBEsol": -16.5}}, "hop": {"largest_moves_between_its_ends": "Ga by (-1.5, -2.7, 0.0) Å", "barrier_eV": {"r²SCAN": 2.2, "HSE06": 2.28, "PBEsol": 2.05}, "migration_dipole_eV": {"r²SCAN": [2.0, -8.6, -2.3, 2.2, -1.7, -6.0], "HSE06": [1.9, -9.2, -2.4, 2.3, -1.7, -6.1], "PBEsol": [1.9, -8.2, -2.2, 2.1, -1.6, -5.7]}, "migration_volume_Å3": {"r²SCAN": -2.4, "HSE06": -2.6, "PBEsol": -2.4}, "slopes_of_the_barrier": {"meV_per_%_of_biaxial_strain": {"(0 0 1)": {"r²SCAN": 55, "HSE06": 61, "PBEsol": 53}}, "meV_per_%_of_strain_under_uniaxial_stress": {"[1 0 0]": {"r²SCAN": -52, "HSE06": -52, "PBEsol": -49}, "[1 1 0]": {"r²SCAN": 122, "HSE06": 126, "PBEsol": 117}, "[0 1 0]": {"r²SCAN": -14, "HSE06": -12, "PBEsol": -14}}}, "classical_rates_with_an_assumed_prefactor_of_1e13_per_s": {"at_400_°C": {"log10_of_hops_per_s": {"r²SCAN": -3.5, "HSE06": -4.0, "PBEsol": -2.4}, "factor_at_1_GPa_of_pressure": {"r²SCAN": 1.3, "HSE06": 1.3, "PBEsol": 1.3}, "range_of_the_methods_in_decades": 1.7}, "at_1000_°C": {"log10_of_hops_per_s": {"r²SCAN": 4.3, "HSE06": 4.0, "PBEsol": 4.9}, "factor_at_1_GPa_of_pressure": {"r²SCAN": 1.1, "HSE06": 1.2, "PBEsol": 1.1}, "range_of_the_methods_in_decades": 0.9}}}, "agreement_of_the_methods": "Each of the defect's volumes and slopes has 3 methods. Of the 9 that aren't close to zero, they agree on every sign, and their range is a median 7% of the largest size.", "series_in_r²SCAN": {"hydrostatic_pressure": {"volume_change_%": [-1.5, 0.0, 1.5], "pressure_GPa": [3.05, 0.0, -2.84], "lowest_form": {"mean_distance_from_Mg_to_its_4_nearest_N_Å": [2.025, 2.038, 2.05], "mean_distance_from_an_empty_site_of_Ga_to_its_neighbours_Å": [2.119, 2.151, 2.183]}, "saddle": {"mean_distance_from_Mg_to_its_4_nearest_N_Å": [2.026, 2.037, 2.049], "mean_distance_from_an_empty_site_of_Ga_to_its_neighbours_less_any_that_has_left_its_site_Å": [2.023, 2.044, 2.066]}, "barrier_eV": [2.154, 2.199, 2.242]}, "biaxial_strain_on_(0 0 1)": {"strain_%": [-2.0, -1.0, 0.0, 1.0, 2.0], "stress_GPa": [-9.67, -4.67, 0.0, 4.32, 8.31], "volume_change_per_unit_strain": 1.53, "lowest_form": {"mean_distance_from_Mg_to_its_4_nearest_N_Å": [2.012, 2.025, 2.038, 2.051, 2.065], "mean_distance_from_an_empty_site_of_Ga_to_its_neighbours_Å": [2.078, 2.114, 2.151, 2.189, 2.229]}, "saddle": {"mean_distance_from_Mg_to_its_4_nearest_N_Å": [2.012, 2.025, 2.037, 2.05, 2.064], "mean_distance_from_an_empty_site_of_Ga_to_its_neighbours_less_any_that_has_left_its_site_Å": [1.998, 2.021, 2.044, 2.068, 2.093]}, "barrier_eV": [2.083, 2.142, 2.199, 2.252, 2.301]}, "uniaxial_stress_along_[1 0 0]_unless_another_is_named": {"strain_%": [-1.0, 0.0, 1.0], "stress_GPa": [-3.1, 0.0, 2.98], "volume_change_per_unit_strain": 0.52, "lowest_form": {"direction": ["[1 0 0]", null, "[1 1 0]"], "mean_distance_from_Mg_to_its_4_nearest_N_Å": [2.033, 2.038, 2.042], "mean_distance_from_an_empty_site_of_Ga_to_its_neighbours_Å": [2.138, 2.151, 2.164]}, "saddle": {"direction": ["[1 1 0]", null, "[1 0 0]"], "mean_distance_from_Mg_to_its_4_nearest_N_Å": [2.033, 2.037, 2.042], "mean_distance_from_an_empty_site_of_Ga_to_its_neighbours_less_any_that_has_left_its_site_Å": [2.036, 2.044, 2.053]}, "barrier_eV": [2.076, 2.199, 2.145]}}, "run_times": ["r²SCAN relaxation and search for lower states of the perfect supercell, in the DFT code (156 atoms): 181 s on 8 vCPUs (AMD EPYC).", "r²SCAN relaxation and search for lower states, in the DFT code (155 atoms): 255 s on 8 vCPUs (AMD EPYC).", "r²SCAN relaxations and searches for lower states under strain of the perfect supercell, in the DFT code, 4 runs (156 atoms): 207 to 513 s each on 8 vCPUs (AMD EPYC).", "r²SCAN relaxations and searches for lower states under strain, in the DFT code (155 atoms): 1,077 s on 8 vCPUs (AMD EPYC).", "r²SCAN saddle search and search for lower states, in the DFT code (155 atoms): 677 s on 8 vCPUs (AMD EPYC).", "r²SCAN saddle searches and searches for lower states under strain, in the DFT code (155 atoms): 2,165 s on 8 vCPUs (Intel Xeon).", "HSE06 relaxation and search for lower states of the perfect supercell, in the DFT code (156 atoms): 30 s on one H200.", "HSE06 relaxation and search for lower states, in the DFT code (155 atoms): 28 s on one H200.", "HSE06 saddle search and search for lower states, in the DFT code (155 atoms): 32 s on one H200.", "PBEsol relaxation and search for lower states of the perfect supercell, in the DFT code (156 atoms): 77 s on 8 vCPUs (AMD EPYC).", "PBEsol relaxation and search for lower states, in the DFT code (155 atoms): 148 s on 8 vCPUs (Intel Xeon).", "PBEsol saddle search and search for lower states, in the DFT code (155 atoms): 103 s on 8 vCPUs (AMD EPYC)."]}